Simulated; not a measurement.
{"formula": "Ca3RhPd2", "space_group": "Cmmm", "property": "optical response and colour of a metal", "method": {"name": "r²SCAN", "program": "dft", "known_error": "In our tests on 21 metals, its reflectance near 633 nm missed the measured one by 4 percentage points in the median, but by 19 to 28 in copper, TiN and AuAl₂, and in an earlier test by 38 in VN."}, "notes": ["The spectrum is that of independent particles, without local fields or spin–orbit coupling. The free electrons' damping isn't calculated, but taken as 0.1 eV. The transitions between bands are smeared by 0.1 eV, and their lifetimes, which would smooth peaks and dips, are left out.", "A reflectance is a flat surface's at normal incidence, and the colour is that of its mirror reflection in daylight. They and ε are means over polarisations. The film is free-standing and has that mean ε, and the sunlight is AM1.5G. The sphere is far smaller than the wavelength, and a value for a range is a mean over photon energy.", "The lowest plasmon is taken as the first energy at which ε₁ rises through zero with an ε₂ under 2, or under 5 if that zero is sharp. The strongest peak of energy loss can lie far higher. Over 8 eV ε₁ often grazes zero, so the plasmon can be many eV wide, and another zero could have counted. Its energy hasn't been tested against measurement."], "structure": {"cell": {"a": 4.919, "b": 14.724, "c": 6.879}, "sites": [["Ca", "4k", 0, 0, 0.2462], ["Ca", "8n", 0, 0.3315, 0.2445], ["Rh", "4i", 0, 0.1661, 0], ["Pd", "2b", 0.5, 0, 0], ["Pd", "2c", 0.5, 0, 0.5], ["Pd", "4j", 0, 0.1653, 0.5]], "relaxed_in": "r²SCAN", "starting_structure": "a calculated one from the Alexandria database"}, "values": {"unscreened_plasma_energy_of_free_electrons_eV": 4.21, "least_unscreened_plasma_energy_over_polarisations_eV": 3.93, "polarisation_of_plasmon_and_onset": "along c", "lowest_plasmon_eV": 9.98, "interband_onset_eV": null, "reflectance_percent": {"450 nm": 52, "550 nm": 63, "633 nm": 68, "650 nm": 69}, "permittivity_at_633_nm": {"ε1": -10, "ε2": 10}, "interband_ε2": {"0.5 eV": 88, "0.75 eV": 43, "1 eV": 38, "1.25 eV": 24, "1.5 eV": 15, "2 eV": 9.3, "3 eV": 4.8, "5 eV": 3.9}, "plasmonic_quality_−ε1/ε2_at_633_nm": 1.0, "colour_CIELAB": {"L*": 84, "a*": 0, "b*": 11, "C*": 11}, "sunlight_absorbed_by_an_opaque_piece_percent": 32, "daylight_through_a_10_nm_film_percent": 43, "width_of_hyperbolic_range_eV": 0.0, "absorption_of_a_small_sphere_in_water_um2_per_um3": {"400 to 700 nm": 37, "700 to 1350 nm": 4.9}, "mean_interband_ε2_from_800_to_2500_nm": 38}, "ground_state": {"method": "r²SCAN", "program": "dft", "energy_above_hull_meV_per_atom": 56, "magnetic_order": "none"}, "notes_on_the_results": {"notes": ["The free electrons' plasma energy is 4.21 eV (4.0 along a, 3.9 along b and 4.7 along c). The plasmon is given for light polarised along c, where the crystal conducts best. That polarisation's ε₁ first rises through zero at 3.95 eV, but with an ε₂ of 3.7 that is too damped to count as a plasmon. With such a loss a zero counts only if its width is under a fifth of its energy, and this one's width is 3.46 eV. The lowest zero that is sharp, or has little loss, is the plasmon at 9.98 eV.", "Up to 8 eV, the mean ε₂ of the transitions between bands has a local peak of 5.8 at 6.2 eV. For light polarised along c, the ε₂ of the transitions between bands is already over 1 at 0.3 eV, the lowest energy that is looked at, so no onset is given. A clear window, in which it stays under 1 just above the plasmon, is looked for only where the plasmon lies under 5 eV.", "At 633 nm, depending on the polarisation, it reflects 68% along a, 67% along b and 70% along c, a contrast of 2 points by the unrounded values.", "Between 0.5 and 5 eV, a small sphere of it in water absorbs with its most prominent peak at 3.36 eV, where its cross-section for each volume is 69 μm² per μm³ and ε is −1.5 + 4.1i. The sphere's plasmon needs ε₁ near −3.5 and a small ε₂.", "From 3.85 eV to 3.95 eV, ε₁ is negative for one polarisation and positive for another, and that is the widest of several such stretches. But to count as hyperbolic it has to be larger in size than ε₂ in both, and no such range is 0.05 eV wide. Within that stretch it comes nearest at 3.89 eV, where ε is −0.02 + 4.0i along a, 0.11 + 4.0i along b and −0.11 + 3.8i along c."]}, "run_times": {"this_property": ["r²SCAN single point with independent-particle optics (12 atoms, 270 k-points, 135-point k-mesh for the optics, 216 bands, k·p interpolation between the k-points): 2.6 min on 4 vCPUs (AMD EPYC)."]}}